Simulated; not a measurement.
{"formula": "Li2Pd3B", "space_group": "P4_332", "property": "plasma frequency and Fermi velocity", "method": {"name": "r²SCAN", "program": "The DFT code and BoltzTraP2 26.3.1", "known_error": "In our tests on 28 metals, its plasma frequencies missed the measured ones by 13% in the median and were mostly too high, most of all in the magnets Fe and FeSn, at 1.7 and 2.6 times the measured."}, "notes": ["BoltzTraP2 interpolated the bands from 182 irreducible k-points. The sums over the Fermi surface are at 300 K, without spin–orbit coupling. The plasma frequency is Drude's, unscreened. All electrons are taken to have one mean free path λ, which isn't calculated. Correlations that make electrons heavier are left out."], "structure": {"cell": {"a": 6.772}, "sites": [["Li", "8c", 0.4454, 0.4454, 0.4454], ["Pd", "12d", 0.125, 0.6938, 0.5562], ["B", "4a", 0.125, 0.125, 0.125]], "relaxed_in": "r²SCAN", "starting_structure": "a measured one from the Crystallography Open Database"}, "values": {"plasma_frequency_eV": 2.8, "rms_fermi_velocity_1e5_m_per_s": 3.24, "resistivity_times_mean_free_path_1e-16_ohm_m2": 23.0}, "ground_state": {"method": "r²SCAN", "program": "dft", "energy_above_hull_meV_per_atom": 0, "magnetic_order": "none"}, "notes_on_the_results": {"notes": ["On their own k-mesh, these sums have 0.37 states per eV and atom at the Fermi level."]}, "run_times": {"this_property": ["r²SCAN single point with band energies (24 atoms, 128 k-points, bands at 19 k-points): 28 s on 4 vCPUs (AMD EPYC).", "r²SCAN single point with band energies, 6 runs (24 atoms, 128 k-points): from 13 s (bands at 40 k-points) to 86 s (bands at 320 k-points) on 16 vCPUs (AMD EPYC), summing to 5.2 min.", "BoltzTraP2, band interpolation and Boltzmann transport, 4 runs (24 atoms, 7 bands): from 2 s (19 irreducible k-points) to 4 s (182 irreducible k-points) on 4 vCPUs (AMD EPYC), summing to 12 s.", "Together these used 86 vCPU-minutes."]}}